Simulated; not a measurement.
{"formula": "La6RhPd5", "space_group": "Immm", "property": "Bader charges", "method": {"name": "r²SCAN, with Bader's analysis of the density", "program": "our DFT code", "known_error": "In our tests on over 100 crystals, our DFT code's and VASP's mean charges of an element differed by 0.01 e in the median, and by about 0.3 e at most, in perchlorates, where our DFT code's match a calculation with all the electrons."}, "notes": ["A Bader charge is not an oxidation state: in a salt it's usually smaller, and in an alloy it also counts how the atoms share the space.", "Our own script averages the atoms' charges, and gives any maximum of the density on a bond between two like atoms of a non-metal or metalloid to those atoms.", "Electrons between the atoms, as in an electride, count as an atom's unless the density has a maximum there."], "values": {"mean_charges_e": {"La": 1.37, "Rh": -1.59, "Pd": -1.33}, "mean_basin_volumes_Å3": {"La": 22.0, "Rh": 27.1, "Pd": 26.6}}, "structure": {"cell": {"a": 5.152, "b": 7.308, "c": 15.523}, "sites": [["La", "4g", 0, 0.2413, 0], ["La", "8l", 0, 0.2543, 0.3378], ["Rh", "2b", 0, 0.5, 0.5], ["Pd", "2c", 0.5, 0.5, 0], ["Pd", "4i", 0, 0, 0.1774], ["Pd", "4j", 0.5, 0, 0.3317]], "relaxed_in": "r²SCAN", "starting_structure": "a calculated one from the Alexandria database"}, "ground_state": {"method": "r²SCAN", "program": "our DFT code", "energy_above_hull_meV_per_atom": 78, "magnetic_order": "none"}, "run_times": {"this_property": ["Our DFT code, r²SCAN single point with Bader charges (12 atoms, 320 k-points): 22 s on 16 vCPUs (AMD EPYC)."]}}